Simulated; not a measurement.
{"formula": "TaRuRh2", "space_group": "P4/mmm", "property": "electric field gradients and quadrupole couplings", "method": {"name": "r²SCAN", "program": "dft", "known_error": "In our tests on 74 crystals, 83 quadrupole couplings of various elements lay typically 10% from the measured ones, and within 25% four times in five, though small ones can be far off."}, "notes": ["The gradients are for atoms at rest. Vzz is the tensor's principal value of largest size. A coupling is the size of eQVzz/h, for the isotope's tabulated quadrupole moment Q (Stone, IAEA, INDC(NDS)-0833, 2021).", "Spin–orbit coupling is left out, which can move the gradients at and beside Ta. In our tests it moved some heavy elements' by next to nothing, and Bi's in Bi₂Se₃ by over half."], "caution": "Some of these results are doubtful; see the notes after them.", "structure": {"cell": {"a": 3.848, "c": 3.9}, "sites": [["Ta", "1a", 0, 0, 0], ["Ru", "1c", 0.5, 0.5, 0], ["Rh", "2e", 0, 0.5, 0.5]], "relaxed_in": "r²SCAN", "starting_structure": "a calculated one from the Alexandria database"}, "values": {"sites": {"Ta": {"Vzz_1e21_V_per_m2": 1.35, "asymmetry": 0.0, "isotope": "181Ta", "quadrupole_coupling_size_MHz": 104, "highest_NQR_line_MHz": 22.2}, "Ru": {"Vzz_1e21_V_per_m2": -1.88, "asymmetry": 0.0, "Vzz_axis": "along c", "isotope": "101Ru", "quadrupole_coupling_size_MHz": 20.9, "highest_NQR_line_MHz": 6.28}, "Rh": {"Vzz_1e21_V_per_m2": -2.12, "asymmetry": 0.02}}}, "ground_state": {"method": "r²SCAN", "program": "dft", "energy_above_hull_meV_per_atom": 19, "magnetic_order": "none"}, "notes_on_the_results": {"notes": ["By Löwdin's projections, Ru's d orbitals hold 7.30 electrons, and dxy + dx²−y² − (dxz + dyz)/2 − dz² is +0.08, with z along the axis of Vzz. These counts move charge from anions to cations, so they compare only between sites with like neighbours, and to about 0.03 electron. A positive imbalance makes Vzz more positive, but uneven p orbitals, which aren't counted, often outweigh it.", "At Ta and Rh, a coarser mesh of k-points may change the gradient by up to a quarter, or by 0.04 × 10²¹ V/m² where it is small."]}, "run_times": {"this_property": ["r²SCAN single point with electric field gradients (4 atoms, 17,100 k-points): 17 s on 16 vCPUs (AMD EPYC).", "r²SCAN single point with electric field gradients (4 atoms, 6,750 k-points): 26 s on 4 vCPUs (AMD EPYC).", "r²SCAN single point (4 atoms, 3,456 k-points): 18 s on 4 vCPUs (AMD EPYC).", "Together these used 7.5 vCPU-minutes."]}}